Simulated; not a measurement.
{"material": "A free film of polar orthorhombic (Pca2₁) HfO2 with (111) faces, 8 layers of cations thick, at its crystal's own lattice, with 1 × (F⁻ added on the polarisation's positive face and O replaced by F on its negative one) in the cell", "series": ["A free film of polar orthorhombic (Pca2₁) HfO2 with (111) faces, at its crystal's own lattice, with 1 × (F⁻ added on the polarisation's positive face and O replaced by F on its negative one) in the cell. What changes is the thickness.", "A free film of polar orthorhombic (Pca2₁) HfO2 with (111) faces, 8 layers of cations thick, at its crystal's own lattice. What changes is what cancels the polarisation's bound charge.", "A free film of a compound in the phase polar orthorhombic (Pca2₁) with (111) faces, 8 layers of cations thick, at its crystal's own lattice, with 1 × (F⁻ added on the polarisation's positive face and O replaced by F on its negative one) in the cell. What changes is the compound."], "method": "Plane-wave PAW DFT in VASP 6.6.1, with static nuclei and a 600 eV cutoff, on a neutral periodic film of Hf32O63F2 with 14 Å of vacuum and a dipole correction. It was cut from the crystal's r²SCAN+rVV10 structure (indexed on a cell of 5.225, 5.015 and 5.038 Å at 90.0°, 90.0° and 90.0°), with a face of 7.108 × 7.242 Å at 60.8°. Energies are on a 1×2 k-mesh that is shifted off Γ. Levels are on a 2×2 one with Γ, which can miss a band's edge, and so are HSE06's energies, as differences from r²SCAN+rVV10's. One-shot HSE06 is HSE06's energy and levels on r²SCAN+rVV10's orbitals, without self-consistency. There is no vibrational energy, substrate or electrode. The learned potential PET-MAD, with an electrostatic term of ours, relaxed 768 arrangements of a face on 1 cut of the crystal, with the inside held, and then 34 whole films. It also relaxed 1 start made from the forms that like films take at another thickness or strain, in a smaller cell or in a like compound. With steps from PET-MAD, r²SCAN+rVV10 relaxed 2 structures, and this is the lowest that keeps the phase. The others ended +0.21 eV from it. No larger cell was searched, and no other phase unless this film or a like one fell into it. Every atom was free, with no symmetry. The other functionals' values are single points on that structure and on its crystal's. By our own marks, a film keeps its phase if at most a twentieth of its middle layers' bonds break, as few are new, and as vectors they lie within 0.35 Å of the crystal's on average. A bond that moves by over 1.2 Å counts as broken.", "known_errors": ["We have no measured energy for this sort of ending.", "The crystals' ionisation energies in HSE06, one-shot or self-consistent, against 9 from photoemission on oxides and GaN: 7% off on average (our mark is 10%), and 3 are too large in size; the changes between them are 71% off (mark 50%), and 24 of 27 go the right way. This missed our marks.", "A search with twice the effort, from another seed, found a lower form, by over 0.02 J/m², in 3 of 34 films with an ending or moved ions that keep their phase. The largest gain was 0.09 J/m², or 8% of their mean surface energy.", "The records give the forms so found, but a film with no such start may have missed as much.", "In PBEsol, Quantum ESPRESSO's energies for each area differ from VASP's by 1.1% on average, in 82 of our bare films.", "On average over the 348 of our bare HfO2 films that had both, one-shot HSE06 differs from self-consistent HSE06 by 0.3% in the energy for each area, +0.05 eV (+0.6%) in the ionisation energy and +0.13 eV (+2.5%) in the gap.", "Another code, our DFT code, with its own PAW files, puts the polar, antipolar and tetragonal crystals' r²SCAN+rVV10 energies over the monoclinic's within 2.1 meV per cation of VASP's, and within 3.5%."], "thickness_at_the_crystal's_density_nm": 2.35, "r²SCAN+rVV10_phase": "Of the 137 bonds that its middle has as cut, it has broken 0, and it has made 0 new. As vectors they lie 0.02 Å from the crystal's. The coordination there is 6.8. So it keeps its phase.", "energies": {"about": "The film's energy over that of its crystal and the gases, for the area of its two faces, so it's their mean. The cell takes up 2 HF and gives off 1 H2O, as free molecules at 0 K.", "surface_energy_J_per_m2": {"r²SCAN+rVV10": 1.121, "r²SCAN": 0.88, "PBEsol": 0.846, "LDA": 1.04, "one-shot HSE06": 0.785, "spread_as_percent_of_the_main_value": 30}, "the_compound's_usual_phase": "monoclinic (P2₁/c)", "the_film's_energy_over_that_phase's_crystal_and_the_gases_meV_per_cation": {"r²SCAN+rVV10": 241.2, "r²SCAN": 215.8, "PBEsol": 208.3, "LDA": 230.8, "one-shot HSE06": 209.4}, "its_own_crystal's_part_of_that_meV_per_cation": {"r²SCAN+rVV10": 44.8, "r²SCAN": 61.7, "PBEsol": 60.0, "LDA": 48.6, "one-shot HSE06": 71.9}, "energy_of_the_change_from_the_bare_film_eV": {"for": "each pair of charges", "r²SCAN+rVV10": -4.264, "r²SCAN": -4.095, "PBEsol": -3.844, "LDA": -4.183, "one-shot HSE06": -3.75, "methods_agree_on_the_sign": "yes"}}, "r²SCAN+rVV10_stress": {"about": "The film's stress beyond its crystal's, as the mean of its two faces. It's positive where a face would shrink, and x is along the cell's first axis.", "surface_stress_N_per_m": {"xx": 4.35, "yy": 3.37, "xy": 0.08}}, "r²SCAN+rVV10_polarisation": {"the_crystal's_bound_charge_by_formal_charges": "0.91 e on each face of the cell (33 μC/cm²), positive on the bottom", "opposite_charge_of_the_moved_ions_e": 1, "cations'_mean_shift_against_the_anions_along_x_y_and_the_normal_A": {"in_the_crystal": [0.204, -0.114, -0.168], "in_the_film's_middle": [0.203, -0.116, -0.181]}, "about_that_shift": "The film's is the crystal's, plus the mean change in each middle cation's offset from the centre of the 8 anions that are its nearest in the unstrained crystal.", "that_shift_in_the_middle_along_the_crystal's_as_percent_of_it": 103}, "levels_eV": {"the_top's_vacuum_over_the_bottom's": {"r²SCAN+rVV10": -0.85, "r²SCAN": -0.86, "PBEsol": -0.76, "LDA": -0.73}, "about_the_edges": "Against the vacuum beside each face. The film's own edges are its last filled and first empty levels, wherever in the film they lie. The crystal's edges are those of the bulk, placed by the mean potential at the middle layers' cations, so they leave out surface states and confinement.", "the_film's_own_edges": {"r²SCAN+rVV10": {"top": {"ionisation_energy": 6.76, "electron_affinity": 2.28}, "bottom": {"ionisation_energy": 7.62, "electron_affinity": 3.14}, "gap": 4.47}, "one-shot HSE06": {"top": {"ionisation_energy": 7.52, "electron_affinity": 1.79}, "bottom": {"ionisation_energy": 8.38, "electron_affinity": 2.64}, "gap": 5.74}}, "the_crystal's_edges": {"r²SCAN+rVV10": {"top": {"ionisation_energy": 7.18, "electron_affinity": 2.21}, "bottom": {"ionisation_energy": 8.04, "electron_affinity": 3.06}, "gap": 4.98}, "one-shot HSE06": {"top": {"ionisation_energy": 7.94, "electron_affinity": 1.71}, "bottom": {"ionisation_energy": 8.79, "electron_affinity": 2.56}, "gap": 6.23}}, "change_in_the_crystal's_ionisation_energy_from_the_bare_film_as_the_faces'_mean": {"r²SCAN+rVV10": 0.2, "one-shot HSE06": 0.2, "methods_agree_on_the_sign": "yes"}}, "r²SCAN+rVV10_structure": {"about": "Coordinations are Hoppe's effective ones, with their weighted bond lengths. An anion's charge is Bader's, with its hydrogens'. A face's anions are those down to 1.2 Å under its outer layer of cations.", "space_group_within_0.05_A": "P1", "its_cut_leaves_two_like_faces": false, "the_crystal": {"coordination": 6.8, "bond_A": 2.131, "bader_charge_e": 2.67, "anions": ["4 O on 3 cations at 2.10 Å, -1.32 e", "4 O on 4 cations at 2.17 Å, -1.34 e"]}, "layers_of_cations_from_the_top": {"coordination": [5.9, 6.8, 6.8, 6.8, 6.8, 6.8, 6.8, 5.8], "bond_A": [2.105, 2.13, 2.131, 2.131, 2.131, 2.132, 2.13, 2.112], "bader_charge_e": [2.65, 2.67, 2.66, 2.66, 2.66, 2.66, 2.66, 2.65]}, "spacings_between_them_A": [2.927, 2.944, 2.939, 2.939, 2.939, 2.937, 2.942], "their_changes_from_the_crystal's_percent": [-0.4, 0.2, 0.0, 0.0, 0.0, -0.1, 0.1], "each_face's_anions_and_any_foreign_ones_inside": {"top": ["1 F on 2 cations at 2.16 Å, -0.78 e", "1 O on 2 cations at 1.99 Å, -1.26 e", "4 O on 3 cations at 2.14 Å, -1.33 e", "2 O on 4 cations at 2.17 Å, -1.33 e"], "bottom": ["1 F on 1 cation at 1.94 Å, -0.72 e", "1 O on 2 cations at 1.98 Å, -1.24 e", "4 O on 3 cations at 2.15 Å, -1.33 e", "2 O on 4 cations at 2.17 Å, -1.35 e"]}, "cell_A": [[7.108, 0.0, 0.0], [3.538, 6.319, 0.0], [0.0, 0.0, 37.4]], "fractional_positions": {"F": "0.2720 0.2112 0.8125; 0.5120 0.7150 0.1875", "O": "0.7574 0.9099 0.8040; 0.3280 0.8115 0.7988; 0.8155 0.2822 0.7974; 0.1638 0.5851 0.7860; 0.6884 0.6326 0.7648; 0.1506 0.1303 0.7553; 0.5267 0.2185 0.7550; 0.9500 0.8984 0.7338; 0.4168 0.5971 0.7259; 0.0069 0.4917 0.7228; 0.4932 0.9408 0.7195; 0.8215 0.2856 0.7057; 0.3488 0.3109 0.6863; 0.8136 0.8078 0.6778; 0.1967 0.8976 0.6757; 0.6032 0.5818 0.6547; 0.0704 0.2892 0.6478; 0.6689 0.1736 0.6447; 0.1522 0.6263 0.6404; 0.4810 0.9688 0.6274; 0.0101 0.9938 0.6077; 0.4726 0.4877 0.5987; 0.8508 0.5854 0.5971; 0.2615 0.2641 0.5764; 0.7294 0.9743 0.5694; 0.3300 0.8559 0.5660; 0.8126 0.3097 0.5617; 0.1408 0.6525 0.5488; 0.6700 0.6779 0.5290; 0.1328 0.1709 0.5202; 0.5103 0.2687 0.5185; 0.9207 0.9477 0.4979; 0.3895 0.6574 0.4908; 0.9902 0.5391 0.4874; 0.4722 0.9934 0.4831; 0.8006 0.3360 0.4703; 0.3297 0.3615 0.4503; 0.7928 0.8543 0.4417; 0.1699 0.9521 0.4400; 0.5810 0.6312 0.4193; 0.0486 0.3418 0.4121; 0.6499 0.2227 0.4089; 0.1321 0.6765 0.4045; 0.4598 0.0198 0.3919; 0.9897 0.0450 0.3720; 0.4527 0.5373 0.3630; 0.8279 0.6371 0.3611; 0.2401 0.3138 0.3404; 0.7070 0.0270 0.3341; 0.3116 0.9059 0.3305; 0.7920 0.3610 0.3257; 0.1195 0.7032 0.3142; 0.6499 0.7285 0.2925; 0.1108 0.2210 0.2841; 0.4901 0.3190 0.2822; 0.8918 0.9995 0.2639; 0.3590 0.7155 0.2561; 0.9735 0.5858 0.2512; 0.4475 0.0447 0.2478; 0.7726 0.3930 0.2294; 0.3072 0.4029 0.2108; 0.7741 0.9074 0.2065; 0.1092 0.0267 0.2060", "Hf": "0.9993 0.9447 0.7847; 0.0047 0.4193 0.7780; 0.4919 0.9638 0.7778; 0.4903 0.4943 0.7775; 0.6826 0.6224 0.7046; 0.6679 0.1119 0.7035; 0.1627 0.1618 0.7000; 0.1490 0.6539 0.6969; 0.3435 0.3027 0.6266; 0.3318 0.7913 0.6234; 0.8198 0.8494 0.6215; 0.8094 0.3361 0.6186; 0.0031 0.9867 0.5479; 0.9913 0.4752 0.5452; 0.4808 0.5317 0.5427; 0.4689 0.0205 0.5399; 0.6634 0.6700 0.4694; 0.6510 0.1589 0.4665; 0.1406 0.2154 0.4641; 0.1289 0.7035 0.4614; 0.3230 0.3534 0.3906; 0.3114 0.8415 0.3880; 0.8006 0.8983 0.3858; 0.7881 0.3877 0.3826; 0.9830 0.0365 0.3128; 0.9698 0.5280 0.3089; 0.4590 0.5839 0.3067; 0.4504 0.0693 0.3045; 0.6430 0.7274 0.2323; 0.6230 0.2091 0.2307; 0.1237 0.2624 0.2300; 0.1012 0.7742 0.2253"}}, "run_times": ["a search of the faces with the learned potential PET-MAD, 5 runs (96 to 97 atoms): 299 to 517 s each on 16 vCPUs (AMD EPYC, Intel Xeon).", "relaxations with the learned potential PET-MAD, 3 runs (96 to 97 atoms): 49 to 76 s each on 8 vCPUs (AMD EPYC).", "a film's PBEsol single point in Quantum ESPRESSO (96 atoms): 1,686 s on 32 vCPUs (AMD EPYC).", "a crystal's PBEsol single point in Quantum ESPRESSO (12 atoms): 82 s on 8 vCPUs (AMD EPYC)."]}